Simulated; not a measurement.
{"formula": "Ti2Ir", "space_group": "Cmcm", "property": "Mössbauer parameters", "of": {"nucleus": "193Ir"}, "method": {"name": "r²SCAN", "program": "dft", "known_error": "These runs use's own PAW data, which differ from the ground state's."}, "notes": ["Spin–orbit coupling is left out, which can move the gradients at and beside Ir. In our tests it moved some heavy elements' by next to nothing, and Bi's in Bi₂Se₃ by over half."], "values": {"sites": {"Ir": {"isomer_shift_mm_per_s": 1.54, "quadrupole_splitting_mm_per_s": 1.93, "Vzz_1e21_V_per_m2": 12.5, "asymmetry": 0.09, "Vzz_axis": "along a"}}}, "structure": {"cell": {"a": 3.066, "b": 13.478, "c": 4.418}, "sites": [["Ti", "4c", 0, 0.083, 0.25], ["Ti", "4c", 0, 0.7556, 0.25], ["Ir", "4c", 0, 0.4183, 0.25]], "relaxed_in": "r²SCAN", "starting_structure": "a calculated one from the Open Quantum Materials Database"}, "ground_state": {"method": "r²SCAN", "program": "dft", "energy_above_hull_meV_per_atom": 20, "magnetic_order": "none"}, "notes_on_the_results": {"notes": ["The parameters are for atoms at rest. Velocities are for the γ ray of 73 keV. The splitting has the sign of eQVzz, for the ground level's tabulated quadrupole moment Q of +751 mb (Stone, IAEA, INDC(NDS)-0833, 2021).", "By Löwdin's projections in the DFT code, Ir's d orbitals hold 7.98 electrons, and dxy + dx²−y² − (dxz + dyz)/2 − dz² is +0.02, with z along the axis of Vzz. These counts move charge from anions to cations, so they compare only between sites with like neighbours, and to about 0.03 electron. A positive imbalance makes Vzz more positive, but uneven p orbitals, which aren't counted, often outweigh it.", "The isomer shift is against Ir metal, from the density at the nucleus by a straight line that is fitted to the measured shifts of 7 sites. So few sites make the known error itself unsure, and five of them are complex ions, which we calculated in salts of our own choice.", "The remaining notes are on the crystal's structure and ground state.", "The crystal lies 20 meV per atom above another structure of this formula, one built by analogy with a form of Ti₂Rh, in space group I4/mmm."]}, "run_times": {"this_property": ["r²SCAN single point with electric field gradients (6 atoms, 4,500 k-points): 86 s on 4 vCPUs (Intel Xeon).", "r²SCAN single point with electric field gradients on a coarser k-mesh as a check (6 atoms, 2,000 k-points): 21 s on 4 vCPUs (Intel Xeon).", "r²SCAN single point (6 atoms, 972 k-points): 17 s on 4 vCPUs (AMD EPYC).", "Together these used 8.3 vCPU-minutes."]}}